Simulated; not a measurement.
{"formula": "Ba4Sb6O19", "space_group": "I23", "property": "point defect", "of": {"defect": "interstitial Sb"}, "method": {"name": "r²SCAN supercell at one k-point, searched from several starting structures in PBEsol, corrected for its size, and set against HSE06's band edges", "program": "VASP 6.6.1, with our DFT code for the band edges and the permittivity, and pydefect 0.10.1 for the correction", "known_error": "This sort of defect wasn't checked systematically, but donors' levels deeper than 0.1 eV were 0.4 eV from measured ones on average, and anion vacancies' 0.6 eV; formation energies were 0.5 eV off for Schottky and Frenkel pairs, nearly all in halides, and a like calculation of neutral oxygen vacancies was 0.8 eV off."}, "notes": ["Charges from +3 to +1 were calculated, in a supercell of 58 atoms whose images lie 9.6 Å apart. There, at one k-point, VASP relaxed 13 defect structures with PBEsol, and then, with r²SCAN, the best at each charge that the defect held. A relaxation stops, often at its first step in the second functional, once it is predicted to gain under 4 meV more in the first or 8 meV in the second, and that gain is counted. One that runs out of steps may have up to 50 meV left. The size correction (after Kumagai and Oba) uses a static permittivity of 10.2.", "The band edges are HSE06's, by our DFT code, 2.8 eV apart. Aligned by the mean electrostatic potential, HSE06's valence-band top lies 0.72 eV below r²SCAN's, and its conduction-band bottom 0.32 eV above r²SCAN's, whose gap is 1.74 eV with the supercell's settings. These values leave out spin–orbit coupling, which narrows the ground state's gap by 0.02 eV. Unless it is said below, a deep level stays put while those edges move, so its depth changes by that edge's shift.", "Only a few of its possible places were calculated, so a lower one may have been missed. Only the nearest neighbours are listed, so longer bonds may be left out.", "The remaining notes are on the crystal's structure and ground state.", "The gap in r²SCAN is typically 20 to 30% too narrow, by our tests."], "caution": "Some of these results are doubtful; see the notes after them.", "structure": {"cell": {"a": 9.558}, "sites": [["Ba", "8c", 0.1518, 0.1518, 0.1518], ["Sb", "12e", 0.1596, 0.5, 0], ["O", "2a", 0, 0, 0], ["O", "12d", 0.363, 0, 0], ["O", "24f", 0.0179, 0.2907, 0.6575]], "relaxed_in": "r²SCAN", "starting_structure": "a calculated one from the Alexandria database"}, "values": {"stable_charges": null, "transition_levels": null, "formation_energy_with_fermi_level_at_valence_band_top_eV": null, "formation_energy_with_fermi_level_in_mid_gap_eV": null}, "ground_state": {"method": "r²SCAN", "program": "our DFT code", "energy_above_hull_meV_per_atom": 0, "magnetic_order": "none"}, "notes_on_the_results": {"notes": ["The defect's levels aren't settled, since at a charge of +3 a run didn't finish or didn't settle.", "The study goes on without counting those runs of the defect, so none of the numbers below is settled. As the Fermi level rises through the gap, the defect's charge goes from +3 to +2, then +1, then 0. (+3/+2) lies 2.15 eV above the valence-band top and 0.62 eV below the conduction-band bottom: its electron traps itself on and around one Sb (one with 6 O neighbours). That comes from the closed shell's own orbital, counted from the band edge, which avoids the self-interaction that spreads such a carrier. This level moves with that edge, so HSE06's shift is no part of its depth. In our tests a carrier that spreads this far over its neighbours came out 0.2 to 0.3 eV too deep in a cell of the usual size. (+2/+1) isn't settled: at a charge of +1, a further electron may well be held like the one before it, but this method can't show by how much. (+1/0) isn't settled: at a charge of +1, a further electron may well be held like the one before it, but this method can't show by how much. It isn't known whether the defect can turn negative.", "At a charge of +3, it has 1 O at 1.89 Å, and one O atom has moved 1.1 Å towards it. At a charge of +2 the defect has the trapped electron. 29% of its orbital is on one Sb, with 35% in all on four O nearby. The Sb's 6 bonds to O, of 1.95 to 2.03 Å, lengthen by between 0.05 and 0.20 Å. Another bond of 2.39 Å, between one O and one Sb, shortens by 0.21 Å.", "Formation energy, not settled: 1.45 eV with the Fermi level in mid-gap (−2.72 eV at the valence-band top and 4.73 eV or less at the conduction-band bottom), under the conditions of growth that favour the defect most, with a chemical potential, counted from the element at 0 K, of −0.66 eV for Sb, in equilibrium with solid BaSb₂O₆ from the Materials Project and solid Ba₂Sb₂O₅ from the Materials Project. Under the conditions that favour it least, it costs 2.84 eV more. Where the energy is below zero, the defect would form until it had moved the Fermi level.", "At a charge of +2 the defect can capture a hole from the valence-band top, which frees 2.15 eV. Its luminescence isn't settled, since its levels aren't, so these numbers are only for information. The atoms then move, by 2.1 amu^½ Å in mass-weighted distance, and give 1.12 eV to phonons, so the emission peaks at 1.03 eV. Of that relaxation, 0.35 eV is the correction for the cell's size, mostly for the ions' polarisation beyond it. The motion and its forces are only those within the cell. By the forces that set off that motion, the phonons' mean energy is 64 meV, and so the Huang–Rhys factor is 17. That makes the band 0.63 eV wide at half its height in the cold, and 0.69 eV at 300 K. The two states' parabolas cross 0.24 eV up, which is the classical barrier to capture without light. Any error in HSE06's gap passes into these energies.", "At a charge of +3 at least one starting structure didn't settle, or rearranged the whole cell, and is left out.", "These further numbers aren't settled. By r²SCAN's own states, at +3, +2 and +1, without the trapped one, the metastable (+2/+1) lies 0.30 eV below the conduction-band bottom."]}, "run_times": {"this_property": ["Our DFT code, HSE06 single point (29 atoms, 3×3×3 k-mesh): 60 s on 16 vCPUs (Intel Xeon).", "Our DFT code, r²SCAN single point with band energies (29 atoms, 4×4×4 k-mesh, bands at 4 k-points): 27 s on 4 vCPUs (Intel Xeon).", "Our DFT code, r²SCAN DFPT Γ-point phonons, permittivity and Born charges with their ground state (29 atoms, 32 k-points, 32-point k-mesh for the field's response in a reduced basis): 14 min on 16 vCPUs (Intel Xeon).", "pydefect, finite-size charge corrections, 21 runs: 2 to 6 s each on 4 vCPUs (AMD EPYC), summing to 63 s.", "Its runs, timed or not, include those on the perfect crystal, and any on an element, but not those behind its hull of competing phases."]}}